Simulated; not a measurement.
{"formula": "MgCdTeSe", "space_group": "R3m", "property": "point defect", "of": {"defect": "Co on Mg's site"}, "method": {"name": "r²SCAN+rVV10 supercell at one k-point, searched from several starting structures in PBEsol, corrected for its size, and set against HSE06's band edges", "program": "VASP 6.6.1, with our DFT code for the band edges and the permittivity, and pydefect 0.10.1 for the correction", "known_error": "Twenty-nine levels of Ti to Cu, nearly all in tetrahedral semiconductors, were 0.2 eV from measured ones on average, but both in gaps of over 3.5 eV were 0.8 too high; formation energies were 0.5 eV off for Schottky and Frenkel pairs, nearly all in halides, and a like calculation of neutral oxygen vacancies was 0.8 eV off."}, "notes": ["Charges from +3 to −3 were calculated, in a supercell of 48 atoms whose images lie 11.7 Å apart. There, at one mean-value k-point, away from Γ, VASP relaxed 38 defect structures with PBEsol, and then, with r²SCAN+rVV10, the best at each charge that the defect held. A relaxation stops, often at its first step in the second functional, once it is predicted to gain under 4 meV more in the first or 8 meV in the second, and that gain is counted. One that runs out of steps may have up to 50 meV left. The size correction (after Kumagai and Oba) uses a static permittivity of 8.5.", "Where Co has a partly filled d or f shell, its levels are less sure, since r²SCAN misplaces such a shell.", "Only the nearest neighbours are listed, so longer bonds may be left out.", "The remaining notes are on the crystal's structure and ground state.", "The gap in r²SCAN+rVV10 is typically 20 to 30% too narrow, by our tests.", "With spin–orbit coupling a gap in r²SCAN+rVV10 is usually too narrow, so it needn't be nearer the real one than the gap without."], "caution": "Some of these results are doubtful; see the notes after them.", "structure": {"cell": {"a": 4.409, "c": 21.656}, "sites": [["Mg", "3a", 0, 0, 0], ["Cd", "3a", 0, 0, 0.4864], ["Te", "3a", 0, 0, 0.8709], ["Se", "3a", 0, 0, 0.364]], "relaxed_in": "r²SCAN+rVV10", "starting_structure": "a calculated one from the Alexandria database"}, "values": {"host_band_gap_eV": 1.83, "stable_charges": [0, -1], "transition_levels": [{"charges": "0/-1", "above_valence_band_eV": 1.45, "below_conduction_band_eV": 0.38}], "formation_energy_with_fermi_level_at_valence_band_top_eV": {"0": 0.45, "-1": 1.89}, "formation_energy_with_fermi_level_in_mid_gap_eV": 0.45, "growth_for_these_energies": {"favours_the_defect": "most", "chemical_potentials_from_elements_at_0_K_eV": {"Co": 0.0, "Mg": -2.24}, "in_equilibrium_with": ["the phases into which the crystal would decompose, in its place", "elemental Co", "solid CdTe from the Materials Project", "solid MgSe from the Materials Project", "solid CdSe from the Materials Project", "solid CoTe₂ from the Materials Project"]}, "unpaired_electrons": {"0": 3, "-1": 2}, "capture_of_a_carrier": {"charge_before": -1, "captures": "hole", "zero_phonon_line_eV": 1.45, "relaxation_energy_eV": 0.19, "mean_phonon_energy_meV": 22, "huang_rhys_factor": 8.7, "classical_barrier_to_nonradiative_capture_eV": 2.02, "emission_peak_if_radiative_eV": 1.25, "emission_width_at_300_K_eV": 0.24}}, "ground_state": {"method": "r²SCAN+rVV10", "program": "our DFT code", "energy_above_hull_meV_per_atom": 72, "magnetic_order": "none"}, "notes_on_the_results": {"notes": ["Aligned by the mean electrostatic potential, HSE06's valence-band top lies 0.24 eV below r²SCAN+rVV10's, and its conduction-band bottom 0.10 eV above r²SCAN+rVV10's, whose gap is 1.48 eV with the supercell's settings. These values leave out spin–orbit coupling, which narrows the ground state's gap by 0.26 eV. Unless it is said below, a deep level stays put while those edges move, so its depth changes by that edge's shift.", "At a charge of 0, with three unpaired electrons and 91% of the atoms' spin on one Co, it has 3 Se at 2.49 Å and 1 Te at 2.62 Å, where Mg had 3 Se at 2.63 Å and 1 Te at 2.80 Å. At a charge of −1, with two unpaired electrons and 98% of the atoms' spin on one Co, it has 3 Se at 2.49 to 2.53 Å and 1 Te at 2.62 Å, where Mg had 3 Se at 2.63 Å and 1 Te at 2.80 Å.", "These energies put the crystal 72 meV per atom above its competing phases of other formulas, so it is taken as level with them, which narrows the chemical potentials' range or fixes them.", "At a charge of −1 the defect can capture a hole from the valence-band top, which frees 1.45 eV. The atoms then move, by 2.6 amu^½ Å in mass-weighted distance, and give 0.19 eV to phonons, so the emission peaks at 1.25 eV. Of that relaxation, 0.10 eV is the correction for the cell's size, mostly for the ions' polarisation beyond it. The motion and its forces are only those within the cell. By the forces that set off that motion, the phonons' mean energy is 22 meV, and so the Huang–Rhys factor is 8.7. That makes the band 0.15 eV wide at half its height in the cold, and 0.24 eV at 300 K. The two states' parabolas cross 2.0 eV up, which is the classical barrier to capture without light. Any error in HSE06's gap passes into these energies. Stiff modes rule the phonons' mean energy, so the Huang–Rhys factor is a lower bound. This isn't the light of a transition within Co's own d or f shells, which wasn't calculated. In our tests in GaN, this method's emission peaks were 0.15 to 0.9 eV too low.", "With the Fermi level at the valence-band top, the formation energy is 3.84 eV at a charge of +3 and 8.82 eV at −3. By these runs those charges are never stable, and in a larger cell the defect may not keep them.", "No growth is in equilibrium with so unstable a crystal. Its own atoms' chemical potentials are on average 0.07 eV higher than those that are used, and one element's may be many times that, which would shift the formation energies, but not the levels."]}, "run_times": {"this_property": ["Our DFT code, r²SCAN single point, 2 runs (4 atoms): 7 s (108 k-points) and 10 s (338 k-points) on 4 vCPUs (AMD EPYC).", "Our DFT code, r²SCAN single point with band energies, 2 runs (4 atoms, 108 k-points): 6 s (bands at 3 k-points) and 11 s (bands at 68 k-points) on 4 vCPUs (AMD EPYC).", "Our DFT code, HSE06 single point (4 atoms, 108 k-points): 18 s on 16 vCPUs (AMD EPYC).", "Our DFT code, r²SCAN single point with band energies (4 atoms, 196 k-points, bands at 4 k-points): 11 s on 4 vCPUs (Intel Xeon Platinum 8124M).", "Our DFT code, r²SCAN DFPT Γ-point phonons, permittivity and Born charges with their ground state (4 atoms, 108 k-points, 256-point k-mesh for the density and further k-points of its own for the field's response): 78 s on 4 vCPUs (Intel Xeon 6975P-C).", "pydefect, finite-size charge corrections, 45 runs: 2 to 3 s each on 4 vCPUs, summing to 1.7 min.", "Its runs, timed or not, include those on the perfect crystal, and any on an element, but not those behind its hull of competing phases."]}}